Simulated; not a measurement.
{"formula": "C16H6AuCuF10N2", "space_group": "P1", "property": "spin–orbit splittings at the band edges", "method": {"name": "r²SCAN with spin–orbit coupling", "program": "dft", "known_error": "In our tests on 11 semiconductors with no atom heavier than tellurium, r²SCAN's split-off energies were typically 5% under the measured ones (in Carrier and Wei, arXiv:cond-mat/0403409), while its gaps are usually too narrow, and its spin splittings have had only one test against measurement (Sakano et al., arXiv:1205.3005)."}, "notes": ["The bands, and so the gap, were made self-consistent with spin–orbit coupling, with no atom moved.", "Coordinates of k are in the reciprocal axes of the conventional cell.", "The remaining notes are on the crystal's structure and ground state.", "r²SCAN+rVV10 puts Cu's and Ag's filled d levels too high, so such a compound's gap is typically 0.6 to 1.1 eV too narrow, and can close."], "values": {"r²SCAN_gap_without_the_coupling_eV": 2.75, "r²SCAN_gap_with_the_coupling_eV": 2.67, "valence_top_at": "zone-boundary point k = (0, 0.5, 0)", "conduction_bottom_at": "zone-boundary point k = (0, 0.5, 0)", "valence_spin_splitting_meV": 0, "valence_spin_splitting_coefficient_α_eV_Å": "under 0.05", "conduction_spin_splitting_meV": 0, "conduction_spin_splitting_coefficient_α_eV_Å": "under 0.05"}, "structure": {"cell": {"a": 6.357, "b": 7.461, "c": 8.744, "alpha": 83.52, "beta": 88.26, "gamma": 78.82}, "sites": [["Cu", "1a", 0.0013, -0.0016, 0.0004], ["Au", "1a", 0.4398, 0.9968, 0.9951], ["C", "1a", 0.0936, 0.6344, 0.8821], ["C", "1a", 0.1389, 0.4686, 0.8087], ["C", "1a", 0.1689, 0.1076, 0.5111], ["C", "1a", 0.2042, 0.9322, 0.4661], ["C", "1a", 0.2077, 0.2523, 0.4067], ["C", "1a", 0.2828, 0.2174, 0.2608], ["C", "1a", 0.2759, 0.9053, 0.3176], ["C", "1a", 0.32, 0.0444, 0.2096], ["C", "1a", 0.5655, 0.949, 0.7821], ["C", "1a", 0.6041, 0.7772, 0.729], ["C", "1a", 0.6134, 0.0891, 0.6769], ["C", "1a", 0.6871, 0.0646, 0.5283], ["C", "1a", 0.6817, 0.7445, 0.5829], ["C", "1a", 0.7397, 0.525, 0.1753], ["C", "1a", 0.7221, 0.8905, 0.4808], ["C", "1a", 0.8069, 0.3574, 0.1062], ["N", "1a", 0.0547, 0.7695, 0.9383], ["N", "1a", 0.8692, 0.2217, 0.0541], ["H", "1a", -0.0103, 0.4359, 0.7712], ["H", "1a", 0.2427, 0.4875, 0.7091], ["H", "1a", 0.2212, 0.3544, 0.8881], ["H", "1a", 0.6292, 0.5034, 0.2702], ["H", "1a", 0.6586, 0.6343, 0.0912], ["H", "1a", 0.88, 0.5666, 0.2192], ["F", "1a", 0.0958, 0.1386, 0.6524], ["F", "1a", 0.173, 0.4224, 0.4495], ["F", "1a", 0.17, 0.7905, 0.566], ["F", "1a", 0.303, 0.7315, 0.2808], ["F", "1a", 0.3157, 0.365, 0.1643], ["F", "1a", 0.5855, 0.2622, 0.7157], ["F", "1a", 0.5663, 0.6284, 0.822], ["F", "1a", 0.7153, 0.5755, 0.5376], ["F", "1a", 0.7219, 0.2078, 0.4302], ["F", "1a", 0.7954, 0.8621, 0.339]], "relaxed_in": "r²SCAN+rVV10", "starting_structure": "a measured one from the Crystallography Open Database"}, "ground_state": {"method": "r²SCAN+rVV10", "program": "dft", "energy_above_hull_meV_per_atom": 397, "magnetic_order": "none"}, "notes_on_the_results": {"notes": ["Without the coupling, neither edge is a threefold level that lies clear of the other bands, so no split-off energy is given.", "Spins at the valence edge: the band's two branches lie within 1 meV of each other. Near the zone-boundary point k = (0, 0.5, 0) they have no splitting that is linear in k, or one with a coefficient under 0.05 eV Å. The fit gives about 0.046, which is too small to be resolved here.", "Spins at the conduction edge: the band's two branches lie within 1 meV of each other. Near the zone-boundary point k = (0, 0.5, 0) they have no splitting that is linear in k, or one with a coefficient under 0.05 eV Å. The fit gives about 0.031, which is too small to be resolved here.", "The remaining notes are on the crystal's structure and ground state.", "Its volume ends 8% smaller than in the measured structure from which it began. The calculation leaves out thermal and zero-point expansion."]}, "run_times": {"this_property": ["r²SCAN single point, 2 runs (36 atoms): 17 s (24 k-points) and 45 s (100 k-points) on 16 vCPUs (Intel Xeon).", "r²SCAN single point with band energies, 2 runs (36 atoms, 24 k-points): 28 s (bands at 24 k-points) and 49 s (bands at 114 k-points) on 16 vCPUs (Intel Xeon).", "r²SCAN+SOC single point with band energies (36 atoms, 24 k-points, with a search for the band edges over many further k-points): 2.3 min on 16 vCPUs (Intel Xeon).", "Together these used 74 vCPU-minutes."]}}